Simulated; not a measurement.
{"material": "amorphous SiO₂/largely crystalline HfO₂ with an oxide layer of 75% Mo and 25% P", "family": "dipole layers between amorphous silica and largely crystalline hafnia", "design": {"dopant": "Mo", "codopant": "P", "share": 25}, "added_cations_1e14_per_cm2": {"Mo": 5.44, "P": 1.81}, "method": "Learned potentials made this structure. NEP89 quenched the two films, and PET-MAD relaxed them, and then, with every mass set to 25 u, melted the middle of the stack at 5000 K, held it at 3200 K for 4.5 ps, cooled it to 1400 K in 9 ps and then to 100 K, and relaxed it. r²SCAN at 500 eV (PAW, Γ point, dipole correction) then relaxed it for up to 12 steps, towards 0.12 eV/Å. Atoms tagged 0 stayed where the potentials put them, and those tagged 2 moved as one body. The undoped stacks' and crystalline oxides' values were calculated beforehand in the DFT code, with the same PAW files. A threshold shift is the vacuum step of a blank, which is the same stack with a layer of HfO₂, less this stack's. In trials with P alone, no chain of bonds joined the silica to the hafnia in 3 of 16 cells. The shift of such a cell is that of two separate faces with the oxide between them, and not of a bonded gate stack.", "check_against_measurements": "This method missed its check: for six elements, differences between mean shifts were 0.32 V off, where 0.25 was allowed and predicting no change gives 0.44. That supports a large change's direction, and not its size. The other quantities are unchecked. No measured shift was compared for Mo. No measured shift was compared for P.", "limits": "There is no silicon channel, gate metal or fixed charge, and the layer was put at the interface by hand. The potentials have no explicit long-range electrostatics. PET-MAD's energies favour large dipoles more than r²SCAN's do, so it probably exaggerates differences between layers. The slab's free faces can set its gap. The melt's height is fixed by an assumed volume for each oxide, which the added thickness mostly repeats.", "note": "This is one small glass. Its step scatters from glass to glass by 0.6 to 1.2 V, depending on the layer, so only the mean of many is a prediction. A state's shares are as the DFT code divides it among the atoms, and another division would give other shares.", "zero_of_the_shifts": "The blank only adds HfO₂ to HfO₂, which should shift nothing, yet its vacuum step lies 0.26 ± 0.05 V from that of the stack with no layer, for an unknown cause. So the zero of these shifts is unsure by about that much, and those from the blank were mostly more negative than the measured ones. This layer's mean shift is negative from the blank and positive from the stack with no layer, so the calculation doesn't show which way it moves a threshold.", "r2SCAN": {"vacuum_step_hafnia_less_silica_eV": -1.291, "slab_gap_eV": 2.283, "highest_filled_state_shares": {"O": 0.95, "Si": 0.0, "Hf": 0.05, "P": 0.0, "Mo": 0.0}, "lowest_empty_state_shares": {"O": 0.38, "Si": 0.0, "Hf": 0.02, "P": 0.0, "Mo": 0.59}, "threshold_shift_V": -0.404, "largest_force_left_eV_per_angstrom": 0.077, "dopants": {"Mo": {"effective_coordination_number": 4.26, "oxygen_bond_angstrom": 1.817, "share_of_its_oxygens_on_Si": 0.04, "share_of_its_oxygens_on_Hf": 0.54}, "P": {"effective_coordination_number": 3.93, "oxygen_bond_angstrom": 1.535, "share_of_its_oxygens_on_Si": 0.5, "share_of_its_oxygens_on_Hf": 0.0}}, "Si_O_Si_bridges": 46, "oxygens_on_one_Si": 5, "O_O_bonds": 0}, "structure_from_the_learned_potentials": {"cell_angstrom": [10.5, 10.5, 31.0], "elements": "O O O O O Si Si O O O O O O O Si O O Si O O O Si Si Si Si O O Si O O O Si O Si O O O O O O O Si O O O Si O Si O O Si Si O O Si O Si O O Si Si O O O Si O Si O O Si O Si O O O O Hf Hf O Hf Hf O O O O O O O O Hf O O Hf Hf O Hf O Hf Hf O O O Hf O Hf Hf O Hf O Hf O O O O Hf O Hf Hf O Hf O Hf O Hf O O O O O O O O O O O O O O O Hf Hf Hf O O O O O P O O O O Mo O O Mo O Mo O O O O O O O O O O P O Mo Mo Mo O O", "tags": "0001000011000001111000010111010011111001001001101011111011010011100111102112122122111112222121222111112112221121221212221112111222121122212121121111111111111111111111111111111", "positions_angstrom": [[8.595, 2.858, 5.409], [7.49, 2.323, 7.719], [4.572, 2.184, 8.004], [4.113, 6.292, 12.407], [8.938, 7.068, 8.66], [7.246, 3.088, 6.31], [4.482, 1.883, 6.414], [7.182, 4.684, 6.593], [7.711, 3.458, 11.756], [4.765, 0.072, 9.635], [0.291, 10.341, 8.073], [3.583, 8.041, 5.957], [9.866, 8.601, 6.367], [5.073, 6.066, 6.521], [10.054, 2.414, 6.011], [10.071, 4.504, 11.624], [1.919, 5.371, 12.202], [4.624, 1.678, 9.547], [3.29, 2.045, 10.386], [5.875, 2.416, 5.73], [7.478, 7.368, 6.559], [3.532, 6.531, 6.561], [8.811, 2.454, 8.641], [4.25, 7.843, 12.088], [6.568, 6.095, 7.096], [8.733, 3.839, 9.434], [2.263, 9.839, 10.55], [3.152, 1.887, 12.018], [2.935, 6.519, 8.082], [3.392, 4.868, 10.155], [10.207, 0.818, 5.673], [3.209, 9.513, 6.545], [3.26, 3.379, 12.58], [9.94, 8.584, 11.827], [0.553, 9.371, 12.671], [1.91, 0.976, 12.514], [9.011, 1.16, 9.578], [2.65, 5.409, 5.747], [6.499, 6.269, 8.717], [5.914, 2.307, 10.435], [4.184, 0.282, 6.169], [2.167, 3.931, 6.288], [0.97, 5.728, 9.733], [8.343, 9.506, 8.186], [10.048, 2.59, 7.621], [7.636, 6.912, 9.667], [0.081, 3.643, 15.615], [9.527, 10.202, 9.083], [7.972, 5.898, 10.863], [0.786, 3.398, 5.585], [3.482, 4.883, 11.819], [2.002, 9.866, 12.17], [9.835, 9.32, 10.384], [4.182, 8.14, 10.464], [0.649, 5.69, 11.333], [2.064, 4.099, 7.923], [3.585, 9.436, 9.687], [4.317, 0.808, 12.46], [1.741, 9.798, 5.949], [8.661, 4.453, 10.901], [8.673, 8.107, 7.391], [3.147, 9.31, 8.147], [10.437, 7.08, 11.673], [5.744, 8.228, 12.628], [7.044, 8.851, 11.901], [3.262, 2.797, 5.884], [2.335, 5.307, 8.993], [7.132, 8.281, 10.376], [6.807, 10.459, 12.056], [5.788, 0.682, 13.078], [8.496, 8.572, 12.568], [0.245, 10.005, 6.483], [3.807, 2.725, 25.524], [7.78, 2.753, 21.196], [0.652, 6.375, 18.114], [1.366, 2.724, 25.585], [8.803, 1.055, 21.415], [2.515, 4.474, 25.159], [9.015, 7.973, 23.57], [0.914, 9.709, 20.213], [10.426, 6.223, 24.06], [9.056, 9.729, 25.521], [4.978, 6.312, 21.846], [2.395, 2.768, 21.682], [2.418, 6.177, 21.671], [4.796, 9.685, 22.014], [5.837, 0.028, 14.566], [9.055, 2.728, 25.523], [6.614, 2.726, 25.578], [2.514, 0.973, 25.158], [6.295, 0.976, 23.76], [4.747, 4.843, 19.667], [7.761, 4.475, 25.152], [3.59, 4.425, 21.434], [1.365, 9.722, 25.583], [10.428, 2.725, 24.055], [9.018, 0.982, 23.567], [0.983, 2.765, 20.277], [3.813, 0.997, 21.443], [7.662, 6.086, 21.274], [7.618, 9.867, 21.453], [7.3, 8.129, 19.824], [2.514, 7.972, 25.161], [4.857, 2.736, 21.904], [0.902, 6.202, 20.281], [5.176, 6.226, 24.05], [6.29, 4.476, 23.761], [7.762, 7.975, 25.152], [10.222, 2.743, 21.959], [2.435, 0.998, 17.69], [3.767, 0.976, 23.573], [4.041, 10.3, 18.046], [6.614, 6.226, 25.576], [3.808, 9.728, 25.53], [8.76, 8.046, 21.433], [3.766, 7.98, 23.574], [3.551, 8.057, 21.521], [7.764, 0.976, 25.15], [1.043, 0.975, 23.769], [10.43, 9.723, 24.054], [10.149, 6.266, 21.929], [8.812, 4.386, 21.5], [10.383, 0.987, 20.117], [5.177, 2.725, 24.052], [3.492, 2.799, 17.945], [9.087, 5.484, 16.565], [5.428, 0.559, 20.044], [1.041, 4.476, 23.773], [1.367, 6.223, 25.591], [3.81, 6.226, 25.527], [10.123, 9.676, 21.931], [6.615, 9.726, 25.578], [4.704, 8.042, 19.732], [2.371, 9.796, 21.567], [9.012, 4.481, 23.568], [3.763, 4.48, 23.571], [9.056, 6.225, 25.532], [5.215, 4.603, 17.036], [1.043, 7.97, 23.772], [3.286, 8.368, 18.228], [5.176, 9.726, 24.055], [6.074, 6.467, 20.094], [3.705, 0.851, 15.935], [6.292, 7.977, 23.762], [2.187, 7.905, 19.887], [4.371, 8.682, 16.181], [6.167, 2.291, 13.038], [7.562, 2.259, 16.42], [0.877, 0.953, 16.045], [10.179, 8.013, 20.029], [2.14, 4.598, 16.791], [6.352, 9.631, 17.739], [10.25, 2.205, 16.52], [3.126, 8.831, 12.778], [0.689, 2.458, 18.06], [7.297, 5.308, 16.713], [10.191, 4.461, 20.035], [3.769, 4.578, 17.997], [6.695, 6.572, 15.81], [0.939, 6.703, 15.407], [7.212, 3.609, 15.721], [8.628, 1.497, 15.551], [1.596, 9.655, 18.159], [2.229, 4.488, 19.722], [6.319, 1.506, 16.754], [5.359, 4.367, 11.757], [8.039, 0.56, 19.286], [2.428, 1.154, 19.757], [6.207, 3.148, 11.735], [3.454, 6.434, 17.821], [5.07, 10.276, 16.307], [6.721, 9.977, 19.529], [0.607, 5.547, 16.572], [8.536, 2.652, 17.588], [7.084, 5.652, 18.453]]}, "structure_after_r2SCAN": {"cell_angstrom": [10.5, 10.5, 31.0], "elements": "O O O O O Si Si O O O O O O O Si O O Si O O O Si Si Si Si O O Si O O O Si O Si O O O O O O O Si O O O Si O Si O O Si Si O O Si O Si O O Si Si O O O Si O Si O O Si O Si O O O O Hf Hf O Hf Hf O O O O O O O O Hf O O Hf Hf O Hf O Hf Hf O O O Hf O Hf Hf O Hf O Hf O O O O Hf O Hf Hf O Hf O Hf O Hf O O O O O O O O O O O O O O O Hf Hf Hf O O O O O P O O O O Mo O O Mo O Mo O O O O O O O O O O P O Mo Mo Mo O O", "tags": "0001000011000001111000010111010011111001001001101011111011010011100111102112122122111112222121222111112112221121221212221112111222121122212121121111111111111111111111111111111", "positions_angstrom": [[8.595, 2.858, 5.409], [7.49, 2.323, 7.719], [4.572, 2.184, 8.004], [4.13, 6.351, 12.417], [8.938, 7.068, 8.66], [7.246, 3.088, 6.31], [4.482, 1.883, 6.414], [7.182, 4.684, 6.593], [7.732, 3.502, 11.702], [4.759, 0.099, 9.641], [0.291, 10.341, 8.073], [3.583, 8.041, 5.957], [9.866, 8.601, 6.367], [5.073, 6.066, 6.521], [10.054, 2.414, 6.011], [10.096, 4.541, 11.636], [1.956, 5.382, 12.196], [4.618, 1.703, 9.541], [3.287, 2.093, 10.372], [5.875, 2.416, 5.73], [7.478, 7.368, 6.559], [3.532, 6.531, 6.561], [8.811, 2.454, 8.641], [4.24, 7.904, 12.085], [6.568, 6.095, 7.096], [8.772, 3.854, 9.416], [2.255, 9.899, 10.542], [3.191, 1.933, 12.005], [2.935, 6.519, 8.082], [3.409, 4.897, 10.143], [10.207, 0.818, 5.673], [3.209, 9.513, 6.545], [3.363, 3.424, 12.562], [9.947, 8.614, 11.832], [0.531, 9.473, 12.642], [1.954, 1.035, 12.526], [9.013, 1.162, 9.58], [2.65, 5.409, 5.747], [6.499, 6.269, 8.717], [5.918, 2.373, 10.383], [4.184, 0.282, 6.169], [2.167, 3.931, 6.288], [0.977, 5.745, 9.741], [8.343, 9.506, 8.186], [10.048, 2.59, 7.621], [7.633, 6.927, 9.659], [-0.021, 4.546, 15.117], [9.527, 10.202, 9.083], [8.015, 5.931, 10.854], [0.786, 3.398, 5.585], [3.532, 4.934, 11.801], [1.998, 9.931, 12.162], [9.825, 9.306, 10.371], [4.15, 8.167, 10.46], [0.68, 5.724, 11.346], [2.064, 4.099, 7.923], [3.572, 9.469, 9.684], [4.364, 0.834, 12.374], [1.741, 9.798, 5.949], [8.706, 4.489, 10.874], [8.673, 8.107, 7.391], [3.147, 9.31, 8.147], [10.5, 7.124, 11.71], [5.727, 8.344, 12.601], [7.053, 8.898, 11.867], [3.262, 2.797, 5.884], [2.335, 5.307, 8.993], [7.114, 8.291, 10.358], [6.872, 10.521, 11.963], [5.852, 0.776, 12.957], [8.49, 8.577, 12.55], [0.245, 10.005, 6.483], [3.538, 3.643, 25.078], [7.544, 3.676, 20.747], [0.507, 7.292, 17.63], [1.097, 3.642, 25.139], [8.614, 2.014, 20.972], [2.246, 5.392, 24.713], [8.746, 8.891, 23.124], [0.639, 10.595, 19.734], [10.158, 7.141, 23.614], [8.787, 10.647, 25.074], [4.716, 7.206, 21.415], [2.128, 3.685, 21.25], [2.155, 7.062, 21.214], [4.56, 10.582, 21.524], [5.954, 0.252, 14.476], [8.786, 3.646, 25.077], [6.345, 3.644, 25.131], [2.245, 1.892, 24.712], [6.026, 1.894, 23.313], [4.574, 5.684, 19.239], [7.492, 5.393, 24.706], [3.358, 5.328, 20.989], [1.097, 10.64, 25.137], [10.16, 3.643, 23.608], [8.749, 1.9, 23.121], [0.777, 3.673, 19.784], [3.522, 1.936, 20.993], [7.418, 6.953, 20.842], [7.326, 10.846, 21.117], [7.002, 9.064, 19.572], [2.246, 8.89, 24.714], [4.595, 3.665, 21.471], [0.671, 7.095, 19.807], [4.908, 7.144, 23.604], [6.022, 5.394, 23.314], [7.493, 8.893, 24.706], [9.982, 3.646, 21.499], [2.358, 1.886, 17.225], [3.498, 1.894, 23.127], [3.831, 11.11, 17.776], [6.346, 7.144, 25.13], [3.539, 10.646, 25.084], [8.534, 8.906, 21.001], [3.497, 8.898, 23.127], [3.287, 8.965, 21.075], [7.495, 1.894, 24.704], [0.774, 1.893, 23.323], [10.161, 10.641, 23.608], [9.897, 7.195, 21.466], [8.587, 5.291, 21.047], [10.166, 1.902, 19.642], [4.908, 3.643, 23.605], [3.329, 3.702, 17.452], [8.928, 6.264, 16.256], [5.159, 1.642, 19.651], [0.772, 5.394, 23.327], [1.099, 7.141, 25.145], [3.542, 7.144, 25.081], [9.85, 10.583, 21.458], [6.347, 10.644, 25.132], [4.417, 8.882, 19.315], [2.112, 10.73, 21.078], [8.743, 5.4, 23.122], [3.495, 5.398, 23.124], [8.787, 7.143, 25.086], [5.049, 5.553, 16.575], [0.774, 8.888, 23.325], [3.002, 9.24, 17.812], [4.908, 10.645, 23.608], [5.831, 7.372, 19.673], [3.768, 1.6, 15.596], [6.024, 8.895, 23.315], [1.894, 8.818, 19.482], [4.156, 9.385, 15.97], [6.152, 2.393, 12.957], [7.508, 3.049, 15.998], [0.907, 1.862, 15.53], [9.896, 8.903, 19.551], [2.016, 5.548, 16.296], [6.162, 10.429, 17.539], [10.206, 3.057, 15.979], [3.101, 8.877, 12.769], [0.563, 3.354, 17.557], [7.124, 6.165, 16.306], [9.969, 5.366, 19.572], [3.619, 5.476, 17.565], [6.644, 7.407, 15.307], [0.673, 7.524, 14.89], [7.069, 4.421, 15.401], [8.584, 2.412, 15.029], [1.368, 10.588, 17.718], [2.029, 5.369, 19.258], [6.334, 2.201, 16.31], [5.405, 4.476, 11.667], [7.752, 1.501, 18.954], [2.242, 2.136, 19.285], [6.223, 3.239, 11.659], [3.222, 7.278, 17.502], [5.017, 10.924, 16.111], [6.443, 10.966, 19.375], [0.434, 6.399, 16.105], [8.515, 3.373, 17.147], [6.858, 6.641, 18.014]]}, "run_times": ["melt and quench of 2 cells with the learned potential PET-MAD, 64 runs (175 atoms): 2,249 to 5,786 s each on 4 vCPUs (AMD EPYC, Intel Xeon).", "r²SCAN relaxation, 127 runs (175 atoms): 171 to 1,363 s each on 16 vCPUs (AMD EPYC, Intel Xeon).", "HSE06 single point, 3 runs (175 atoms): 626 to 751 s each on 16 vCPUs (AMD EPYC).", "r²SCAN relaxation (175 atoms): 1,046 s on 16 vCPUs (Intel Xeon)."]}